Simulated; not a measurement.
{"formula": "Ba2Pt4AgBi3", "space_group": "P-4m2", "property": "plasma frequency and Fermi velocity", "method": {"name": "r²SCAN+rVV10", "program": "The DFT code and BoltzTraP2 26.3.1", "known_error": "In our tests on 28 metals, its plasma frequencies missed the measured ones by 13% in the median and were mostly too high, most of all in the magnets Fe and FeSn, at 1.7 and 2.6 times the measured."}, "notes": ["BoltzTraP2 interpolated the bands from 544 irreducible k-points. The sums over the Fermi surface are at 300 K, without spin–orbit coupling. The plasma frequency is Drude's, unscreened. All electrons are taken to have one mean free path λ, which isn't calculated. Correlations that make electrons heavier are left out."], "values": {"plasma_frequency_eV": 3.91, "rms_fermi_velocity_1e5_m_per_s": 5.66, "resistivity_times_mean_free_path_1e-16_ohm_m2": 19.0, "lowest_plasma_frequency_eV": 3.1, "highest_plasma_frequency_eV": 4.26, "resistivity_times_mean_free_path_along_best_axis_1e-16_ohm_m2": 16.2, "resistivity_times_mean_free_path_along_worst_axis_1e-16_ohm_m2": 28.6}, "structure": {"cell": {"a": 4.841, "c": 10.692}, "sites": [["Ba", "2g", 0, 0.5, 0.2522], ["Pt", "1a", 0, 0, 0], ["Pt", "1b", 0.5, 0.5, 0], ["Pt", "2g", 0, 0.5, 0.6212], ["Ag", "1c", 0.5, 0.5, 0.5], ["Bi", "1d", 0, 0, 0.5], ["Bi", "2g", 0, 0.5, 0.8754]], "relaxed_in": "r²SCAN+rVV10", "starting_structure": "a calculated one from the Alexandria database"}, "ground_state": {"method": "r²SCAN+rVV10", "program": "dft", "energy_above_hull_meV_per_atom": 51, "magnetic_order": "none"}, "notes_on_the_results": {"notes": ["The plasma frequency is 4.26 eV in the ab plane and 3.10 along c, with a root mean square of 3.91. On their own k-mesh, these sums have 0.46 states per eV and atom at the Fermi level.", "The resistivity times λ is 16.2 × 10⁻¹⁶ Ω m² in the ab plane and 28.6 along c, with a harmonic mean of 19.0."]}, "run_times": {"this_property": ["r²SCAN+rVV10 single point with band energies, 7 runs (10 atoms, 192 k-points): from 22 s (bands at 40 k-points) to 48 s (bands at 216 k-points) on 16 vCPUs, summing to 4.0 min.", "BoltzTraP2, band interpolation and Boltzmann transport, 4 runs (10 atoms, 6 bands): from 4 s (40 irreducible k-points) to 5 s (544 irreducible k-points) on 4 vCPUs (Intel Xeon), summing to 19 s.", "Together these used 66 vCPU-minutes."]}}